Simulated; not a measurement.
{"title": "Selective deposition: binding and first reactions of RuO₄ [ruthenium tetroxide] on bare amorphous Al₂O₃", "series": [{"series": "Selective deposition: RuO₄ [ruthenium tetroxide] on each surface", "what_changes": "the surface"}, {"series": "Selective deposition: each precursor on bare amorphous Al₂O₃", "what_changes": "the precursor"}], "method": {"slab": "The slab was cut from a glass that the learned potential PET-MAD-S 1.6 quenched from the melt, and that r²SCAN+rVV10 relaxed to zero stress. Its lower part is held, and carries three split water molecules. That potential placed the water, and annealed the slab, and r²SCAN+rVV10 then chose among several forms. For this record DFT relaxed all but the 52 held atoms of the slab's 99 (Al₃₆H₆O₅₇), in a periodic cell of 10.36 by 10.70 Å at 90° (1.11 nm²) that is 27.5 Å high.", "dft": "Plane-wave PAW DFT, with a cutoff of 540 eV (around which the plane waves fade out), the Γ point alone, Gaussian smearing of 0.01 eV and a dipole correction. Each gas is one molecule in a box, at the same cutoff. Structures were converged on r²SCAN+rVV10's own forces, to 0.03 eV/Å unless a doubt says otherwise, by our optimiser, in which a learned potential only chooses the next point. Each energy is then a single point with a search for lower electronic states, magnetic ones included. The values in HSE06-D3(BJ), optB88-vdW and rev-vdW-DF2 are such single points on r²SCAN+rVV10's structures, and not those methods' own minima or saddles. ωB97M-V was run only where r²SCAN+rVV10 gives the slab a gap of over 1.2 eV in all the states concerned.", "search_for_poses": "Poses of the whole molecule were proposed by the learned potential PET-MAD-S 1.6.0 and another learned potential, from 208 starts and by brief heating. DFT relaxed 6 of the lowest. The bound state is the lowest that stayed whole, of those and of the reactions' own starts, and a lower one may exist.", "search_for_reactions": "None of the sorts of reaction that we search suits this molecule and face, so only its binding was calculated. That doesn't show that it can't react.", "states": "All of these are r²SCAN+rVV10's, unless a key names another method. An atom's number is its place in the cell, and a bonded neighbour is any atom within about 1.3 times the sum of the covalent radii, which at a saddle can be a mere contact. An imaginary wavenumber is from DFT's curvature along a direction that the optimiser's model gave, so its size is a lower limit. A slab's gap and edges are those of the whole thin slab at its k-points, surface states and underside included, so they aren't the material's own. Where a molecule has no bound empty level, its LUMO is a state of its box. The dipole is the whole cell's, and is positive where its positive end is on top. Positions are those of the molecule and the atoms that hold it, with the vacuum along +z."}, "known_errors": ["This method's transition states missed our check against measurements: r²SCAN+rVV10 put 18 of 19, mostly of small molecules on silicon and metals, lower against the gas than experiments do, and was off by 0.38 eV on average (76% of their mean size, or 3.7 decades in a rate at 250 °C), and rev-vdW-DF2 by 0.30 eV (59%). A second check judged r²SCAN+rVV10's mean errors by pass marks that we fixed beforehand. Its measurements are mostly of small molecules, and its desorptions mostly of weakly bound ones, near 200 K. The 55 free-energy barriers to desorption from metals were 22% off, mostly too high, which passes, but is no better than guessing one value for all (rev-vdW-DF2 was 30% off, mostly too low, and misses). Without Au and Ag r²SCAN+rVV10's error is 32%, which would miss. The 31 on bare oxides and graphite were 18% off, which passes (rev-vdW-DF2 was 29% off, and misses). The 20 prefactors of desorption were 1.5 decades off, mostly too high, which only just passes, but is no better than guessing one value for all. The 16 free-energy barriers to a first reaction on metals were 26% off, mostly too low, which misses (rev-vdW-DF2 was 26% off, mostly too low, and misses). The 14 free-energy barriers to a layer's decomposition on metals were 51% off, mostly too high, which misses, and is no better than guessing one value for all (rev-vdW-DF2 was 50% off, and misses). The worst was four times too high, in a perfect layer that left its fragments no free site, and 3 more layers gave no value. The 10 chances that a precursor reacts at a collision were 4.2 decades off, too high in 8, which misses, and is no better than guessing one value for all (rev-vdW-DF2 was 4.0 decades off, too high in 8, and misses). About half of those references are our estimates from the dose that saturates a face, whereas the calculation is for its best site. The 12 chances that H₂ or CH₄ reacts at a collision with a metal were 1.6 decades off, too high in 12, which passes (rev-vdW-DF2 was 1.0 decades off, too high in 10, and passes). The 43 full layers' densities were 27% off, which misses. On metals the outcome was right for 42 of 43 molecules that react on heating, and 18 of 27 that leave whole, which misses. Another 5 of its slowest cases hadn't ended. No rate was checked for a precursor of Mo, Ru or Hf, on a native oxide, or for any precursor on a layer.", "In r²SCAN+rVV10, 39 bound states moved by 0.02 eV on average (1% of the binding), and by 0.2 eV at most. The tops of 34 fastest reactions moved by 0.11 eV (11% of the barrier): four were lower by 0.1 to 0.5 eV, and three were higher, the worst by 0.8 and 1.2 eV. Once a slower reaction's top fell by 0.5 eV, which made it the fastest. Both searches share their potentials and their rules for sites, so they can miss the same path.", "Outside the rates, energies are electronic ones, extrapolated to no smearing, with no zero-point, thermal or entropy terms and no spin–orbit coupling. They hold for this slab and coverage, and the slab's size wasn't varied for this case.", "The face is one ideal slab, without steps, defects or impurities other than any that its description names, and it carries one such molecule in each cell.", "These are calculated steps on ideal slabs, and no forecast of whether or where a film grows, even where the methods agree. A rule that we built on such steps called 22 of 50 published cases of selective deposition rightly (44%), where always saying “no selectivity” gets 25."], "doubts": ["This is one patch of 1.1 nm² of one glass, whose sites differ from each other and from other patches'."], "binding": {"value": {"quantity": "adsorption energy, which is negative where it binds. With its sign turned it's the barrier to desorption, if none lies in the way of adsorption", "eV": {"r²SCAN+rVV10": -1.64, "HSE06-D3(BJ)": -1.43, "optB88-vdW": -1.45, "rev-vdW-DF2": -1.32}, "agreement": "The slab's 4 methods with dispersion agree on the sign, and span 0.32 eV, or 20% of r²SCAN+rVV10's value."}, "relaxed_poses_above_the_lowest_in_r²SCAN+rVV10_eV": "0.00, 0.00, 0.34, 0.54, 0.59, 0.71. These are the relaxations' own energies, before any search for a lower magnetic state.", "held_by": "2 bonds between its O and the face's Al and 1 bond between its Ru and the face's O", "shortest_distances_Å": {"its O to the face's Al": 1.81, "its Ru to the face's O": 2.03}, "its_most_stretched_bond": "Ru–O, by 9%", "states": {"the surface alone": {"bonded_neighbours_Å": {"Al88": "O71 1.67, O82 1.67, O61 1.76", "Al89": "O71 1.77, O90 1.81, O56 1.84, O78 1.88, O81 1.97"}, "bader_charges_e": {"Al88": 2.54, "Al89": 2.6}, "gap_eV": {"r²SCAN+rVV10": 4.33, "HSE06-D3(BJ)": 5.39}, "band_edges_from_the_vacuum_eV": {"r²SCAN+rVV10": {"highest_filled": -7.2, "lowest_empty": -2.87}, "HSE06-D3(BJ)": {"highest_filled": -8.03, "lowest_empty": -2.64}}, "dipole_e_Å": -0.65}, "the free molecule": {"bonded_neighbours_Å": {"Ru100": "O104 1.68, O101 1.68, O103 1.68, O102 1.68", "O101": "Ru100 1.68", "O104": "Ru100 1.68"}, "bader_charges_e": {"Ru100": 2.42, "O101": -0.61, "O104": -0.61}, "homo_lumo_gap_eV": {"r²SCAN+rVV10": 3.5, "HSE06-D3(BJ)": 4.49}}, "the bound molecule": {"bonded_neighbours_Å": {"Al88": "O82 1.67, O61 1.77, O71 1.77, O104 1.81", "Al89": "O90 1.82, O78 1.87, O56 1.88, O81 1.90, O71 1.90, O101 2.01", "Ru100": "O102 1.67, O103 1.68, O101 1.75, O104 1.83, O71 2.03", "O101": "Ru100 1.75, Al89 2.01", "O104": "Al88 1.81, Ru100 1.83"}, "bader_charges_e": {"Al88": 2.58, "Al89": 2.61, "Ru100": 2.43, "O101": -0.8, "O104": -1.0, "sum over the atoms from the gas": -0.44}, "gap_eV": {"r²SCAN+rVV10": 0.96, "HSE06-D3(BJ)": 1.97}, "dipole_e_Å": -0.63}}, "vibrations": {"method": "r²SCAN+rVV10, harmonic, with imaginary wavenumbers written as negative", "moving_atoms": "O5Ru", "zero_point_energy_less_the_reactants_eV": 0.05, "wavenumbers_per_cm": [987, 958, 818, 761, 723, 606, 525, 459, 415, 362, 351, 310, 291, 163, 144, 118, 98, 30]}, "positions_Å": "O56 8.52 5.85 13.54; O61 11.11 5.59 14.84; O71 8.85 6.81 16.07; O78 6.45 7.08 14.86; O81 6.06 4.63 14.86; O82 11.59 8.18 15.54; Al88 10.62 6.88 15.94; Al89 7.62 5.66 15.19; O90 8.73 4.25 15.44; Ru100 8.74 6.00 17.94; O101 7.21 5.64 17.16; O102 8.33 7.15 19.07; O103 8.99 4.53 18.72; O104 10.51 6.34 17.67"}, "rates": {"about": "Rates are by transition-state theory, from each named method's energies on r²SCAN+rVV10's structures, with a value for each temperature. The spread is the range of the methods' logarithms. rev-vdW-DF2 and optB88-vdW are close kin, so their agreement shows little. Gases are ideal, with their translation, rigid rotation, symmetry number and spin. Calculated vibrations are r²SCAN+rVV10's harmonic ones, of the whole molecule and of the surface's light atoms that it engages. A small imaginary one counts as real, and any under 50 cm⁻¹ is raised to that. Every site is taken to cover 0.2 nm², to match the calculated one, to ignore its neighbours and to trap each molecule that strikes it while it's empty. Desorption follows from that by detailed balance. “At once” marks a constant over kT/h, about 10¹³ s⁻¹, where this theory fails and no spread is given. Tunnelling, other conformers and a weakly bound molecule's free gliding are left out, so the spread isn't the whole error. These are single steps on an ideal face, and not rates of growth.", "celsius": [150, 250, 350, 450], "gas_pressure_Pa": 10, "log10_collisions_with_a_site_per_second": [4.3, 4.3, 4.2, 4.2], "the_whole_molecule": {"vibrations": "calculated", "entropy_of_adsorption_J_per_mol_K_at_250_C_and_1_bar": -181, "desorption": {"log10_prefactor_per_second_at_250_C": 17.5, "arrhenius_activation_energy_eV_at_250_C": {"r²SCAN+rVV10": 1.53, "rev-vdW-DF2": 1.21, "optB88-vdW": 1.34, "HSE06-D3(BJ)": 1.32}, "log10_rate_constant_per_second": {"r²SCAN+rVV10": [-0.7, 2.8, 5.1, 6.8], "rev-vdW-DF2": [3.1, 5.8, 7.7, 9.0], "optB88-vdW": [1.5, 4.6, 6.7, 8.1], "HSE06-D3(BJ)": [1.8, 4.8, 6.8, 8.3], "spread": [3.8, 3.0, 2.6, 2.2]}}, "log10_share_of_sites_taken_if_it_did_not_react": {"r²SCAN+rVV10": [0.0, 0.0, -1.0, -2.6], "rev-vdW-DF2": [0.0, -1.6, -3.5, -4.8], "optB88-vdW": [0.0, -0.5, -2.5, -3.9], "HSE06-D3(BJ)": [0.0, -0.7, -2.6, -4.1], "spread": [0.0, 1.6, 2.5, 2.2]}}}, "run_times": ["placing of the adsorbate's starts, by geometry alone: 3 s on 4 vCPUs (AMD EPYC).", "relaxations with a learned potential, and not DFT, 2 runs (104 atoms): 2 to 29 s each on one shared H100.", "anneals by molecular dynamics, and relaxations with a learned potential, and not DFT (104 atoms): 24 s on one shared H100.", "search for poses with the learned potential PET-MAD-S 1.6.0 and D3 (104 atoms): 973 s on 16 vCPUs (Intel Xeon).", "r²SCAN+rVV10 relaxation, with the learned potential PET-MAD choosing the steps, 8 runs (99 to 104 atoms): 28 to 124 s each on 16 vCPUs (AMD EPYC).", "r²SCAN+rVV10 single point, with a search for lower electronic states, 3 runs (99 to 104 atoms): 31 to 88 s each on 16 vCPUs (AMD EPYC, Intel Xeon).", "r²SCAN+rVV10 relaxation of a molecule in the DFT code, with the learned potential PET-MAD choosing the steps (5 atoms): 27 s on 8 vCPUs (AMD EPYC).", "r²SCAN+rVV10 single point of a molecule in the DFT code, with a search for lower electronic states (5 atoms): 35 s on 8 vCPUs (AMD EPYC).", "r²SCAN+rVV10 force constants by finite differences in the DFT code, 2 runs (99 to 104 atoms): 44 to 524 s each on 16 vCPUs (AMD EPYC).", "r²SCAN+rVV10 force constants by finite differences in the DFT code (5 atoms): 96 s on 8 vCPUs (AMD EPYC).", "rev-vdW-DF2 single point, with a search for lower electronic states, 2 runs (99 to 104 atoms): 26 to 108 s each on 16 vCPUs (AMD EPYC).", "optB88-vdW single point, with a search for lower electronic states, 2 runs (99 to 104 atoms): 33 to 72 s each on 16 vCPUs (AMD EPYC, Intel Xeon).", "HSE06-D3(BJ) single point, with a search for lower electronic states (99 atoms): 15 s on one H200.", "rev-vdW-DF2 single point of a molecule in the DFT code, with a search for lower electronic states (5 atoms): 14 s on 8 vCPUs (AMD EPYC).", "optB88-vdW single point of a molecule in the DFT code, with a search for lower electronic states (5 atoms): 13 s on 8 vCPUs (AMD EPYC).", "HSE06-D3(BJ) single point of a molecule in the DFT code, with a search for lower electronic states (5 atoms): 16 s on 8 vCPUs (AMD EPYC).", "HSE06-D3(BJ) single point, with a search for lower electronic states (104 atoms): 369 s on 16 vCPUs (AMD EPYC)."]}